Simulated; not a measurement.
{"formula": "La2CrC2", "space_group": "C2/m", "property": "orbital make-up of the electronic states", "method": {"name": "r²SCAN, with Löwdin's projections of the states", "program": "our DFT code", "known_error": "In our tests on 61 crystals, our DFT code and VASP agreed within 0.05 eV on a centre and 1 point on a share nine times in ten, but another choice of orbitals often changes a share by 10 to 60% of itself, and typically moves a centre by 0.1 eV, or by 0.3 for an early metal's d and 0.7 for a metal's p."}, "notes": ["Our DFT code projects the states on free atoms' orbitals, made orthogonal by Löwdin's method, and our own script averages over energy, so counts and shares are approximate.", "A shell's centre is the mean energy of the middle 80% of its filled states, over all its element's atoms, and its marks are the means around their 10% and 90% points. Its count includes its share of the bonds, so a formally empty shell has one too.", "Energies are from the Fermi level, and states are counted down to −12 eV, or −17 for La 5d, Cr 3d and C 2p. A shell may have gaps between its marks, so its centre is a mean and needn't be a level. Weight in a distant band can pull a mark far out, and the centre too.", "Densities of states are of both spins, and are converged to about 5%, except beside narrow peaks and in dips. Those at the Fermi level are averaged over about 0.1 eV, so beside a steep edge they take in its tail.", "The rest of the states lies in shells that aren't named, such as most elements' outer s, or in no orbital, as between the atoms. Most metals' empty p shells aren't projected on, so their neighbours' counts and shares take in part of that weight.", "The d shell of La is wide enough to take in part of the neighbours' states, so its weight in the filled states and at the Fermi level can be too high.", "The f shell of La is empty in the free atom, so its count is mixed in from other states, and its weight in the filled states and at the Fermi level depends much on the projection.", "The remaining notes are on the crystal's structure and ground state.", "r²SCAN puts the magnetic metals Cr, Fe and Co too low in energy beside many of their compounds, so one that has been made can seem unstable, most of all where that element is among its competing phases.", "r²SCAN can give a metal moments that are too large, or that the real one lacks, and can choose the wrong order."], "caution": "The crystal's structure or ground state is in some doubt; see the notes after the results.", "values": {"filled_shells": {"La 5d": {"electrons_per_atom": 2.0, "centre_eV": null, "lower_mark_eV": null, "upper_mark_eV": -0.4}, "La 4f": {"electrons_per_atom": 0.2, "centre_eV": -1.86, "lower_mark_eV": -5.7, "upper_mark_eV": -0.4}, "Cr 3d": {"electrons_per_atom": 5.0, "centre_eV": -2.07, "lower_mark_eV": null, "upper_mark_eV": -0.5}, "C 2p": {"electrons_per_atom": 3.2, "centre_eV": -2.49, "lower_mark_eV": -3.8, "upper_mark_eV": -1.4}}, "states_at_the_fermi_level_per_eV_per_atom": 0.35, "mean_states_per_eV_per_atom_in_ranges_from_the_fermi_level": {"−1.5 to 0 eV": 0.6, "−0.3 to 0 eV": 0.47, "0 to 0.3 eV": 0.36, "0 to 1.5 eV": 0.68}, "shares_at_the_fermi_level_percent": {"La 5d": 48, "Cr 3d": 31, "C 2p": 10, "La 4f": 5, "the rest": 7}, "states_at_the_fermi_level_per_eV_per_atom_of_its_element": {"La 5d": 0.42, "La 4f": 0.042, "Cr 3d": 0.55, "C 2p": 0.086}}, "structure": {"cell": {"a": 11.504, "b": 5.508, "c": 6.876, "beta": 121.48}, "sites": [["La", "4i", 0.0405, 0, 0.2941], ["La", "4i", 0.3135, 0, 0.8633], ["Cr", "4i", 0.3698, 0, 0.3701], ["C", "4i", 0.1935, 0, 0.129], ["C", "4i", 0.4946, 0, 0.7037]], "relaxed_in": "r²SCAN", "starting_structure": "a calculated one from the Alexandria database"}, "ground_state": {"method": "r²SCAN", "program": "our DFT code", "energy_above_hull_meV_per_atom": 79, "magnetic_order": "antiferromagnetic", "kind_of_order_is_decided_in_this_method": false}, "notes_on_the_results": {"notes": ["Part of La 5d lies far down, among the s bands, which pull its lower mark down to −8.3 eV, and can pull its centre too, which comes out at −2.42 eV, so neither is given as a value.", "Part of Cr 3d lies far down, among the s bands, which pull its lower mark down to −5.5 eV, so that isn't given as a value.", "Within 1.5 eV of the Fermi level the density of states, per eV and atom and averaged over about 0.1 eV, is highest (1.02) at the lower end of that range. Within 1.5 eV of the Fermi level it is lowest (0.34) at +0.10 eV.", "The remaining notes are on the crystal's structure and ground state.", "The magnetic order is undecided, since the lowest states are too close to rank with confidence."]}, "run_times": {"this_property": ["Our DFT code, r²SCAN single point with density of states (20 atoms, 7×7×7 k-mesh, 14×14×14 k-mesh for the density of states, spin-polarised): 11 min on 16 vCPUs (Intel Xeon)."]}}